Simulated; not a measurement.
{"formula": "BeCdSn2As4", "space_group": "I-4", "property": "point defect", "of": {"defect": "In on Cd's site"}, "method": {"name": "HSE06 supercell at one k-point, with the atoms held where r²SCAN+rVV10 left them after a search in PBEsol, and corrected for its size", "program": "VASP 6.6.1, with our DFT code for the band gap and the permittivities, and pydefect 0.10.1 for the correction"}, "notes": ["Only the nearest neighbours are listed, so longer bonds may be left out.", "A shallow level's depth isn't the hybrid's own, since the model takes its mass and permittivity from the study in r²SCAN.", "The remaining notes are on the crystal's structure and ground state.", "With spin–orbit coupling a gap in r²SCAN+rVV10 is usually too narrow, so it needn't be nearer the real one than the gap without."], "caution": "Some of these results are doubtful; see the notes after them.", "structure": {"cell": {"a": 5.817, "c": 11.733}, "sites": [["Be", "2a", 0, 0, 0], ["Cd", "2c", 0, 0.5, 0.25], ["Sn", "2b", 0, 0, 0.5], ["Sn", "2d", 0, 0.5, 0.75], ["As", "8g", 0.2238, 0.2248, 0.8854]], "relaxed_in": "r²SCAN+rVV10", "starting_structure": "a calculated one from the Open Quantum Materials Database"}, "values": {"host_band_gap_eV": 0.83, "stable_charges": [1, 0], "further_charges_may_be_stable": true, "transition_levels": [{"charges": "+1/0", "above_valence_band_eV": 0.83, "below_conduction_band_eV": 0.0, "kind": "shallow donor"}]}, "ground_state": {"method": "r²SCAN+rVV10", "program": "our DFT code", "energy_above_hull_meV_per_atom": 22, "magnetic_order": "none"}, "notes_on_the_results": {"notes": ["Charges from +1 to −1 were calculated, in a supercell of 48 atoms whose images lie 10.9 Å apart. There, at one mean-value k-point, away from Γ, VASP relaxed ten defect structures with PBEsol, and then, with r²SCAN+rVV10, the best at each charge that the defect held. A relaxation stops, often at its first step in the second functional, once it is predicted to gain under 4 meV more in the first or 8 meV in the second, and that gain is counted. One that runs out of steps may have up to 50 meV left. The size correction (after Kumagai and Oba) uses a static permittivity of 13.9 to 14.1 by axis, from our DFT code's perturbation theory with r²SCAN. That functional gives this crystal a direct gap of only 0.51 eV, so the permittivity is a rough one, from a coarse k-mesh that avoids the points of high symmetry.", "VASP then ran HSE06 on two of the defect's structures and on the perfect cell, with the atoms held. Those are the states that were stable in r²SCAN or might become so, and the hybrid hasn't tested any other charge. The valence-band top is the perfect cell's highest level, moved by r²SCAN's step from its k-point to the true top, and the gap of 0.8 eV is HSE06's by our DFT code. These values leave out spin–orbit coupling, which narrows the ground state's gap by 0.10 eV.", "As the Fermi level rises through the gap, the defect's charge goes from +1 to 0. (+1/0) is shallow: no deeper state of its electron was found, and a hydrogen-like model with a calculated band mass of 0.084 free-electron masses binds it by under 0.01 eV. No negative state was found to be stable in the gap.", "Counting from the valence-band top, the study from r²SCAN+rVV10's energies, in the same gap, has (+1/0) shallow, under 0.01 eV from the conduction-band bottom by a hydrogen-like model.", "At a charge of +1, it has 4 As at 2.61 Å, where Cd had 4 As at 2.61 Å.", "At a charge of −1 the extra electrons spread widely from each of the search's usual starting structures that settled in PBEsol, whose conduction band lies too low. So three distorted starting structures were relaxed again at a k-point where that band lies 0.19 eV higher. None gave a settled structure with those electrons localised in the gap. A DX centre isn't ruled out.", "The remaining notes are on the crystal's structure and ground state.", "In r²SCAN+rVV10, a gap as narrow as this crystal's is often half the real one, or less."], "on_the_method": {"known_error": "Twenty donors' levels were 0.13 eV from measured ones on average, but the eight deeper than 0.1 eV were 0.3 off and the worst 1.2."}}, "run_times": {"this_property": ["Our DFT code, r²SCAN single point, 2 runs (8 atoms): 9 s (4×4×4 k-mesh) and 15 s (200 k-points) on 4 vCPUs (AMD EPYC).", "Our DFT code, r²SCAN single point with band energies, 2 runs (8 atoms, 128 k-points): 10 s (bands at 3 k-points) and 24 s (bands at 97 k-points) on 4 vCPUs (AMD EPYC).", "Our DFT code, HSE06 single point with band energies (8 atoms, 75 k-points, bands at 1 k-point): 44 s on 16 vCPUs (AMD EPYC).", "Our DFT code, r²SCAN single point with band energies (8 atoms, 5×5×5 k-mesh, bands at 4 k-points): 15 s on 4 vCPUs (AMD EPYC).", "Our DFT code, r²SCAN DFPT permittivity and Born charges with their ground state (8 atoms, 4×4×4 k-mesh): 3.2 min on 16 vCPUs (AMD EPYC).", "Our DFT code, r²SCAN DFPT Γ-point phonons with their ground state (8 atoms, 4×4×4 k-mesh): 11 min on 16 vCPUs (AMD EPYC).", "pydefect, finite-size charge corrections, 13 runs: 2 to 4 s each on 4 vCPUs (AMD EPYC), summing to 30 s.", "Its runs, timed or not, include those on the perfect crystal, and the semilocal search for the defect's structures."]}}